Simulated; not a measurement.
{"material": "Al(111) on TeO₂(101) (paratellurite structure)", "family": "metal films on ceramics with which they would react", "design": {"metal": "Al(111)", "substrate": "TeO2(101)"}, "interface": "Al(111) on TeO₂(101) (paratellurite structure)", "metal_structure": "fcc", "model": "A clean film on a clean face, at 0 K. It is strained to a common cell with at least six of its atoms to a layer, and never to a smaller one or a multiple of that, even where the two lattices match, so it usually meets the face at many different sites. The work of adhesion is the work to part them, or twice the metal's surface energy if that is less. The contact angle follows from it by the Young–Dupré equation.", "method": "r²SCAN+rVV10 with PAW at 450 eV, in the DFT code. The learned potential PET-MAD searched for the face's reconstruction and the film's placing, and DFT relaxed the lowest that it found, with the ceramic's lower half held and the film's outer layers rigid. There is no dipole correction. Each material's crystal and surface energy, and an insulator's band edges, were calculated once beforehand, and aren't among this design's timed runs.", "check_against_measurements": {"summary": "This method failed its check. On 45 pairs that would react, changes in the work of adhesion were 1.3 J/m² from those of liquid drops, mostly read at second hand, where 0.45 was allowed and predicting none gives 0.94. Under half of the large changes had the right sign. The drops' works were divided by 0.78, for temperature. A real drop lies on the products of its reaction, while this film lies on the unreacted crystal. The angle was not scored, and the height and any barrier are unchecked.", "properties": {}}, "caution": "Some of these results are doubtful; see the notes after them.", "work_of_adhesion_J_per_m2": 2.06, "work_to_part_J_per_m2": 2.34, "work_to_part_before_sides_relax_J_per_m2": 7.67, "work_to_part_by_PET_MAD_J_per_m2": 2.32, "given_back_as_sides_relax_J_per_m2": {"film": 0.7, "ceramic": 4.62}, "contact_angle_degrees": 0, "metal_surface_energy_J_per_m2": 1.03, "ceramic_surface_energy_mean_of_both_faces_J_per_m2": 0.53, "first_layer_above_highest_ceramic_atom_angstrom": -0.25, "first_layer_to_nearest_ceramic_atom": {"Al–Te": {"least_angstrom": 2.6, "mean_angstrom": 3.17, "film_atoms": 6, "film_atoms_near_the_least": 3, "near_means_within_angstrom": 0.35}, "Al–O": {"least_angstrom": 1.73, "mean_angstrom": 2.1, "film_atoms": 6, "film_atoms_near_the_least": 5, "near_means_within_angstrom": 0.35}}, "in_the_top_angstrom_of_a_cell_of_the_bare_face": "3 O and 2 Te", "area_angstrom2": 43.1, "film_principal_strains": [0.0644, -0.0201], "angle_as_laid_between_film_shortest_in_plane_bond_and_face_shortest_repeat_degrees": 32.1, "k_mesh": [5, 3, 1], "electron_barrier_with_HSE06_edges_eV": 2.24, "ceramic_HSE06_gap_on_its_mesh_eV": 4.25, "barrier_range_over_the_middle_atoms_eV": 1.33, "barrier_definition": "The bulk's HSE06 conduction edge, lined up on the electrostatic potential at the slab's middle atoms, less the slab's r²SCAN+rVV10 Fermi level. The range is the span of those atoms' line-ups. That span is between single sites of a thin, relaxed slab, and isn't the mean's error. In 173 test designs the innermost atoms alone moved the mean by at most about 0.25 eV.", "bulk_HSE06_and_r2SCAN_edges_seconds_on_16_CPUs": 32, "crystals": ["TeO₂ is indexed in P41212, with a = 4.788 Å, c = 7.630 Å, as DFT relaxed it. It started from the Crystallography Open Database's entry 1530871, which PET-MAD relaxed first."], "structure_relaxed_by_PET_MAD": {"cell_angstrom": [[0.0, 4.788, 0.0], [-9.008, 0.0, 0.0], [0.0, 0.0, 31.568]], "elements": ["Te", "O", "O", "O", "Te", "O", "O", "Te", "O", "O", "O", "Te", "Te", "O", "O", "O", "Te", "O", "O", "Te", "O", "O", "O", "Te", "Te", "O", "O", "O", "Te", "O", "O", "Te", "O", "O", "O", "Te", "Al", "Al", "Al", "Al", "Al", "Al", "Al", "Al", "Al", "Al", "Al", "Al", "Al", "Al", "Al", "Al", "Al", "Al", "Al", "Al", "Al", "Al", "Al", "Al"], "positions_angstrom": [[-6.805, 0.039, 5.586], [-8.862, 4.063, 5.708], [-5.053, 0.873, 5.5], [-2.329, 0.701, 5.995], [-3.59, 2.063, 6.303], [-7.541, 1.398, 6.652], [-6.134, 3.712, 7.036], [-0.887, 4.584, 7.188], [-2.133, 3.184, 7.422], [-8.699, 3.139, 8.345], [-4.24, 1.671, 8.042], [-6.954, 2.504, 8.329], [-3.885, 0.102, 9.475], [-6.538, 4.107, 9.624], [-2.103, 0.656, 9.65], [-8.51, 1.106, 10.205], [-0.969, 2.279, 10.493], [-4.771, 1.241, 10.691], [-3.466, 3.726, 11.228], [-7.163, 4.665, 11.336], [-8.619, 3.489, 11.646], [-6.086, 3.084, 12.207], [-1.608, 1.724, 12.186], [-4.308, 2.464, 12.388], [-1.314, 0.014, 13.497], [-3.979, 3.564, 14.182], [-8.525, 0.861, 13.647], [-5.714, 1.0, 14.165], [-7.821, 2.408, 14.582], [-2.245, 0.889, 14.822], [-0.438, 3.389, 14.789], [-4.553, 4.946, 15.343], [-5.959, 3.836, 16.239], [-3.678, 5.605, 19.025], [-8.033, 1.553, 16.263], [-1.841, 3.23, 17.383], [-8.874, 8.936, 19.051], [-7.797, 6.325, 17.988], [-12.801, 8.573, 19.212], [-10.955, 6.2, 19.262], [-15.306, 8.597, 17.968], [-14.412, 6.252, 19.223], [-9.73, 5.388, 21.46], [-8.293, 7.781, 21.425], [-12.814, 5.402, 21.63], [-11.316, 7.813, 21.511], [-15.819, 5.4, 21.429], [-14.34, 7.816, 21.494], [-9.799, 7.059, 23.764], [-8.298, 4.665, 23.764], [-12.802, 7.059, 23.764], [-11.3, 4.665, 23.764], [-15.804, 7.059, 23.764], [-14.303, 4.665, 23.764], [-9.799, 8.654, 26.068], [-8.298, 6.261, 26.068], [-12.802, 8.654, 26.068], [-11.3, 6.261, 26.068], [-15.804, 8.654, 26.068], [-14.303, 6.261, 26.068]]}, "structure_relaxed_by_DFT": {"cell_angstrom": [[0.0, 4.788, 0.0], [-9.008, 0.0, 0.0], [0.0, 0.0, 31.568]], "elements": ["Te", "O", "O", "O", "Te", "O", "O", "Te", "O", "O", "O", "Te", "Te", "O", "O", "O", "Te", "O", "O", "Te", "O", "O", "O", "Te", "Te", "O", "O", "O", "Te", "O", "O", "Te", "O", "O", "O", "Te", "Al", "Al", "Al", "Al", "Al", "Al", "Al", "Al", "Al", "Al", "Al", "Al", "Al", "Al", "Al", "Al", "Al", "Al", "Al", "Al", "Al", "Al", "Al", "Al"], "positions_angstrom": [[-6.805, 0.039, 5.586], [-8.862, 4.063, 5.708], [-5.053, 0.873, 5.5], [-2.329, 0.701, 5.995], [-3.59, 2.063, 6.303], [-7.541, 1.398, 6.652], [-6.134, 3.712, 7.036], [-0.887, 4.584, 7.188], [-2.133, 3.184, 7.422], [-8.699, 3.139, 8.345], [-4.24, 1.671, 8.042], [-6.954, 2.504, 8.329], [-3.885, 0.102, 9.475], [-6.538, 4.107, 9.624], [-2.103, 0.656, 9.65], [-8.51, 1.106, 10.205], [-0.969, 2.279, 10.493], [-4.771, 1.241, 10.691], [-3.472, 3.717, 11.213], [-7.17, 4.657, 11.328], [-8.63, 3.498, 11.646], [-6.091, 3.072, 12.161], [-1.619, 1.727, 12.178], [-4.32, 2.462, 12.356], [-1.326, 0.029, 13.502], [-4.003, 3.628, 14.114], [-8.55, 0.88, 13.63], [-5.766, 1.019, 14.176], [-7.83, 2.417, 14.544], [-2.238, 0.894, 14.834], [-0.433, 3.411, 14.78], [-4.588, 4.954, 15.313], [-5.947, 3.806, 16.201], [-3.666, 5.516, 18.991], [-8.017, 1.569, 16.222], [-1.875, 3.172, 17.358], [-8.946, 9.0, 19.029], [-7.83, 6.341, 17.939], [-12.83, 8.521, 19.208], [-10.98, 6.16, 19.23], [-15.334, 8.598, 17.914], [-14.376, 6.232, 19.133], [-9.746, 5.412, 21.434], [-8.264, 7.793, 21.368], [-12.807, 5.4, 21.591], [-11.327, 7.802, 21.471], [-15.807, 5.414, 21.374], [-14.316, 7.821, 21.425], [-9.791, 7.052, 23.719], [-8.29, 4.659, 23.719], [-12.794, 7.052, 23.719], [-11.292, 4.659, 23.719], [-15.796, 7.052, 23.719], [-14.295, 4.659, 23.719], [-9.791, 8.648, 26.022], [-8.29, 6.254, 26.022], [-12.794, 8.648, 26.022], [-11.292, 6.254, 26.022], [-15.796, 8.648, 26.022], [-14.295, 6.254, 26.022]]}, "work_of_adhesion_is_capped": "The calculated work to part is larger than the metal's own work of cohesion, so the work of adhesion is the latter. The work to part is the interface's, and a margin of under about 0.1 J/m² doesn't settle which would break first.", "notes_on_the_results": {"warnings": ["This interface has reacted: the film has pulled 1 O and 1 Te out of place, breaking each one's shortest bond to the ceramic. So these works are not those of an intact interface.", "The first layer has been pulled out of shape. For 2 of its 6 Al, the nearest atom of the film's other layers is 3.70 to 3.74 Å away, against 2.80 Å as it was laid. Parting the film just behind that layer wasn't calculated.", "The ceramic's top, from which the height is taken, is at its highest O, and 2.67 Å above the bare face's. Of the atoms in its outer 1 Å, 3 of 3 O have risen by 0.12 to 2.67 Å, 1 of 2 Te has risen by 1.14 Å and 1 of 2 Te has sunk by 0.20 Å.", "Relaxed from where they part, the two sides would give 2.66 J/m². The work to part is less, since a side lies lower when it's relaxed as it was first made.", "The ceramic itself would cleave for less than the work of adhesion, at 1.06 J/m².", "In every placing that PET-MAD tried, some atom left its layer, so this interface is not abrupt.", "By PET-MAD's energies of known phases, these two would react, by 1.83 eV an atom. This is their contact before any new phase has grown."]}, "run_times": ["search of a film's placings with PET-MAD (60 atoms): 87 s on 16 vCPUs (AMD EPYC).", "r²SCAN+rVV10 relaxation of a slab, 6 runs (24 to 60 atoms): 26 to 771 s each on 16 vCPUs (Intel Xeon).", "r²SCAN+rVV10 levels of a slab (60 atoms): 32 s on 16 vCPUs (Intel Xeon)."]}